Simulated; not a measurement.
{"formula": "Sc2PtGa8", "space_group": "P4/mmm", "property": "orbital make-up of the electronic states", "method": {"name": "r²SCAN, with Löwdin's projections of the states", "program": "our DFT code", "known_error": "In our tests on 61 crystals, our DFT code and VASP agreed within 0.05 eV on a centre and 1 point on a share nine times in ten, but another choice of orbitals often changes a share by 10 to 60% of itself, and typically moves a centre by 0.1 eV, or by 0.3 for an early metal's d and 0.7 for a metal's p."}, "notes": ["Our DFT code projects the states on free atoms' orbitals, made orthogonal by Löwdin's method, and our own script averages over energy, so counts and shares are approximate.", "A shell's centre is the mean energy of the middle 80% of its filled states, over all its element's atoms, and its marks are the means around their 10% and 90% points. Its count includes its share of the bonds, so a formally empty shell has one too.", "Energies are from the Fermi level, and states are counted down to −12 eV, or −17 for Sc 3d, Ga 4s and Ga 4p. A shell may have gaps between its marks, so its centre is a mean and needn't be a level. Weight in a distant band can pull a mark far out, and the centre too.", "Densities of states are of both spins, and are converged to about 5%, except beside narrow peaks and in dips. Those at the Fermi level are averaged over about 0.1 eV, so beside a steep edge they take in its tail.", "The rest of the states lies in shells that aren't named, such as most elements' outer s, or in no orbital, as between the atoms. Most metals' empty p shells aren't projected on, so their neighbours' counts and shares take in part of that weight.", "The d shell of Sc is wide enough to take in part of the neighbours' states, so its weight in the filled states and at the Fermi level can be too high.", "These states are calculated without spin–orbit coupling, which would split Pt 5d."], "values": {"filled_shells": {"Sc 3d": {"electrons_per_atom": 2.1, "centre_eV": -2.45, "lower_mark_eV": -6.5, "upper_mark_eV": -0.5}, "Pt 5d": {"electrons_per_atom": 8.9, "centre_eV": -4.8, "lower_mark_eV": -6.7, "upper_mark_eV": -2.7}, "Ga 4s": {"electrons_per_atom": 1.1, "centre_eV": -6.74, "lower_mark_eV": -10.2, "upper_mark_eV": -2.1}, "Ga 4p": {"electrons_per_atom": 2.1, "centre_eV": -4.08, "lower_mark_eV": -8.9, "upper_mark_eV": -1.0}}, "states_at_the_fermi_level_per_eV_per_atom": 0.32, "mean_states_per_eV_per_atom_in_ranges_from_the_fermi_level": {"−1.5 to 0 eV": 0.31, "−0.3 to 0 eV": 0.31, "0 to 0.3 eV": 0.35, "0 to 1.5 eV": 0.41}, "shares_at_the_fermi_level_percent": {"Ga 4p": 45, "Sc 3d": 26, "Ga 4s": 20, "Pt 5d": 5, "the rest": 4}, "states_at_the_fermi_level_per_eV_per_atom_of_its_element": {"Sc 3d": 0.46, "Pt 5d": 0.16, "Ga 4s": 0.088, "Ga 4p": 0.2}}, "structure": {"cell": {"a": 4.199, "c": 10.705}, "sites": [["Sc", "2g", 0, 0, 0.3158], ["Pt", "1a", 0, 0, 0], ["Ga", "2e", 0, 0.5, 0.5], ["Ga", "2h", 0.5, 0.5, 0.309], ["Ga", "4i", 0, 0.5, 0.1338]], "relaxed_in": "r²SCAN", "starting_structure": "a calculated one from the Alexandria database"}, "ground_state": {"method": "r²SCAN", "program": "our DFT code", "energy_above_hull_meV_per_atom": 18, "magnetic_order": "none"}, "notes_on_the_results": {"notes": ["Within 1.5 eV of the Fermi level the density of states, per eV and atom and averaged over about 0.1 eV, is highest (0.58) at +1.45 eV. Within 1.5 eV of the Fermi level it is lowest (0.27) at −0.60 eV."]}, "run_times": {"this_property": ["Our DFT code, r²SCAN single point with density of states (11 atoms, 324 k-points, 1,536-point k-mesh for the density of states): 18 s on 16 vCPUs (AMD EPYC)."]}}